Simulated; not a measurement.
{"material": "amorphous SiO₂/largely crystalline HfO₂ with an oxide layer of 75% Pr and 25% Ba", "family": "dipole layers between amorphous silica and largely crystalline hafnia", "design": {"dopant": "Ba", "codopant": "Pr", "share": 75}, "added_cations_1e14_per_cm2": {"Ba": 1.81, "Pr": 5.44}, "method": "Learned potentials made this structure. NEP89 quenched the two films, and PET-MAD relaxed them, and then, with every mass set to 25 u, melted the middle of the stack at 5000 K, held it at 3200 K for 4.5 ps, cooled it to 1400 K in 9 ps and then to 100 K, and relaxed it. r²SCAN in our DFT code at 500 eV (PAW, Γ point, dipole correction) then relaxed it for up to 12 steps, towards 0.12 eV/Å. Atoms tagged 0 stayed where the potentials put them, and those tagged 2 moved as one body. The undoped stacks' and crystalline oxides' values were calculated beforehand in our DFT code, with the same PAW files. A threshold shift is the vacuum step of a blank, which is the same stack with a layer of HfO₂, less this stack's. The learned potential is poor for open 4f shells, so it melted La in place of Pr, and only the DFT relaxation tells the two apart. There Pr is trivalent, with its 4f electrons held in the core, so their levels are left out of the gap.", "check_against_measurements": "This method missed its check: for six elements, differences between mean shifts were 0.32 V off, where 0.25 was allowed and predicting no change gives 0.44. That supports a large change's direction, and not its size. The other quantities are unchecked. No measured shift was compared for Ba. No measured shift was compared for Pr.", "limits": "There is no silicon channel, gate metal or fixed charge, and the layer was put at the interface by hand. The potentials have no explicit long-range electrostatics. PET-MAD's energies favour large dipoles more than r²SCAN's do, so it probably exaggerates differences between layers. The slab's free faces can set its gap. The melt's height is fixed by an assumed volume for each oxide, which the added thickness mostly repeats.", "note": "This is one small glass. Its step scatters from glass to glass by 0.6 to 1.2 V, depending on the layer, so only the mean of many is a prediction. A state's shares are as our DFT code divides it among the atoms, and another division would give other shares.", "caution": "Some of these results are doubtful; see the notes after them.", "zero_of_the_shifts": "The blank only adds HfO₂ to HfO₂, which should shift nothing, yet its vacuum step lies 0.26 ± 0.05 V from that of the stack with no layer, for an unknown cause. So the zero of these shifts is unsure by about that much, and those from the blank were mostly more negative than the measured ones.", "threshold_shift_of_all_cells_V": {"mean": -0.905, "standard_error": 0.081, "cells": 128, "mean_from_the_stack_with_no_layer": -0.641}, "r2SCAN": {"vacuum_step_hafnia_less_silica_eV": -0.183, "slab_gap_eV": 3.573, "highest_filled_state_shares": {"Si": 0.04, "O": 0.93, "Hf": 0.0, "Pr": 0.01, "Ba": 0.02}, "lowest_empty_state_shares": {"Si": 0.24, "O": 0.7, "Hf": 0.0, "Pr": 0.01, "Ba": 0.05}, "threshold_shift_V": -1.649, "largest_force_left_eV_per_angstrom": 0.103, "dopants": {"Ba": {"effective_coordination_number": 5.06, "oxygen_bond_angstrom": 2.736, "share_of_its_oxygens_on_Si": 0.8, "share_of_its_oxygens_on_Hf": 0.1}, "Pr": {"effective_coordination_number": 6.07, "oxygen_bond_angstrom": 2.453, "share_of_its_oxygens_on_Si": 0.48, "share_of_its_oxygens_on_Hf": 0.52}}, "Si_O_Si_bridges": 41, "oxygens_on_one_Si": 14, "O_O_bonds": 0}, "structure_from_the_learned_potentials": {"cell_angstrom": [10.5, 10.5, 30.0], "elements": "Si O O O O Si O Si O O O O O O O O Si O O O O Si Si O Si Si Si Si O O O O O O O O O Si O O O Si Si O O O Si O Si Si Si Si O O Si O O O O O O O Si Si O O Si Si O Si O O Hf O O O Hf O O Hf O Hf Hf Hf O O O Hf Hf Hf O O O O O O O O O O O Hf O Hf Hf O O O Hf Hf O Hf O Hf O O O O O Hf Hf O O O O O Hf O O O O Hf Hf O Hf O O O O O O O Hf Hf Pr Pr O Pr O O O Ba O O O Ba O Pr O Pr Pr O O", "tags": "1111100110011010000000000111011101111111110010011001101101101011000000012121111111212112121212121221222211211111112122222122211122122111222212221111111111111111111", "positions_angstrom": [[2.547, 0.035, 11.264], [8.689, 7.398, 13.166], [4.491, 6.372, 16.335], [2.445, 9.531, 12.493], [4.023, 0.169, 10.532], [8.188, 0.898, 7.022], [1.486, 5.811, 5.373], [6.892, 5.605, 11.252], [0.69, 3.867, 16.425], [5.612, 6.841, 7.37], [10.018, 4.666, 8.632], [5.969, 4.376, 11.799], [0.318, 6.147, 12.285], [2.063, 1.444, 7.993], [9.99, 1.616, 12.422], [3.98, 1.221, 6.044], [5.26, 0.381, 6.615], [0.76, 6.857, 7.688], [5.217, 0.581, 8.216], [10.128, 4.132, 6.126], [8.543, 2.496, 7.349], [6.962, 6.324, 8.168], [1.515, 7.2, 6.282], [6.756, 0.891, 6.21], [4.861, 9.972, 9.324], [1.253, 5.164, 11.437], [0.47, 2.146, 11.314], [3.072, 6.841, 15.739], [9.312, 0.175, 6.048], [6.401, 6.967, 11.977], [8.848, 9.204, 10.602], [3.078, 8.22, 14.897], [3.102, 7.544, 6.496], [0.78, 9.458, 14.487], [5.071, 2.129, 12.507], [2.062, 1.604, 11.512], [6.257, 9.452, 9.923], [9.333, 5.907, 12.957], [1.593, 10.118, 10.028], [0.079, 1.692, 9.754], [6.603, 5.581, 9.62], [5.653, 3.453, 13.159], [1.259, 4.335, 6.087], [4.125, 8.691, 8.631], [1.612, 5.718, 9.951], [7.865, 5.227, 7.303], [2.407, 1.551, 6.363], [1.952, 3.274, 14.098], [1.722, 2.794, 15.668], [0.943, 5.465, 8.51], [9.067, 4.085, 7.382], [7.808, 9.176, 9.419], [6.757, 3.258, 14.293], [0.387, 9.993, 7.912], [2.891, 4.539, 13.75], [2.698, 4.877, 12.147], [1.448, 0.438, 5.667], [0.543, 3.744, 11.251], [6.486, 7.526, 14.651], [7.754, 7.709, 8.601], [9.416, 5.07, 14.31], [8.077, 10.421, 8.367], [7.077, 7.858, 13.185], [2.381, 9.568, 14.222], [0.643, 8.482, 5.73], [5.111, 9.277, 6.291], [0.287, 9.986, 6.289], [4.492, 8.036, 7.174], [2.027, 2.975, 5.629], [0.948, 0.635, 8.914], [1.867, 4.512, 7.59], [3.605, 8.099, 18.953], [8.472, 9.691, 23.088], [7.562, 5.922, 17.175], [4.592, 9.684, 24.575], [6.262, 4.437, 18.89], [10.102, 0.888, 20.4], [6.214, 0.963, 18.868], [0.696, 2.588, 20.418], [7.5, 6.127, 19.267], [8.686, 9.69, 20.861], [9.984, 8.083, 20.513], [0.638, 0.929, 24.185], [7.274, 7.757, 16.464], [7.357, 0.942, 22.805], [1.969, 6.76, 16.969], [7.095, 9.43, 12.989], [5.889, 0.937, 24.199], [4.866, 4.386, 20.475], [3.229, 6.175, 23.094], [3.511, 9.63, 21.056], [1.783, 9.677, 24.613], [8.979, 6.196, 20.902], [4.592, 6.178, 24.576], [3.448, 6.213, 20.882], [1.784, 6.174, 24.613], [8.747, 0.518, 14.831], [7.037, 6.19, 24.627], [1.787, 2.676, 24.612], [8.715, 2.642, 20.89], [4.642, 4.434, 22.611], [0.64, 7.928, 24.19], [4.638, 0.932, 22.613], [0.639, 4.427, 24.189], [2.536, 6.309, 18.953], [0.857, 0.4, 18.675], [4.595, 2.686, 24.568], [6.037, 2.698, 20.626], [7.361, 9.759, 19.078], [4.945, 7.926, 20.472], [7.434, 2.849, 16.995], [4.871, 0.979, 20.47], [6.06, 6.172, 20.739], [10.065, 4.262, 20.502], [9.885, 0.941, 22.601], [3.483, 0.705, 19.04], [9.889, 7.936, 22.606], [4.642, 7.927, 22.616], [9.842, 9.691, 24.559], [5.888, 4.437, 24.201], [8.475, 6.19, 23.094], [0.745, 9.743, 20.932], [7.36, 7.939, 22.808], [7.038, 2.688, 24.621], [7.034, 9.688, 24.618], [5.987, 9.666, 20.623], [7.468, 2.623, 19.019], [6.327, 7.832, 18.775], [2.111, 0.927, 22.797], [9.843, 6.185, 24.567], [8.846, 4.421, 18.942], [8.473, 2.691, 23.09], [3.228, 9.678, 23.096], [3.535, 2.736, 20.891], [2.224, 9.609, 19.51], [7.362, 9.655, 17.04], [9.886, 4.439, 22.605], [2.115, 7.926, 22.804], [7.359, 4.444, 22.81], [2.111, 4.426, 22.799], [3.706, 4.616, 18.754], [9.845, 2.687, 24.561], [5.89, 7.934, 24.203], [3.227, 2.679, 23.091], [2.241, 2.641, 18.678], [10.056, 10.093, 16.46], [2.445, 5.761, 14.667], [10.129, 5.822, 16.818], [8.406, 5.273, 11.733], [9.18, 7.822, 16.031], [3.159, 2.881, 16.437], [5.755, 0.421, 14.688], [8.815, 7.907, 18.885], [0.96, 5.085, 19.282], [1.094, 7.788, 19.368], [4.203, 2.93, 10.346], [8.768, 0.895, 18.854], [5.465, 4.293, 16.603], [0.751, 1.513, 15.776], [8.998, 2.733, 15.082], [9.459, 9.85, 12.794], [3.279, 0.277, 14.665], [4.478, 4.297, 13.986]]}, "structure_after_r2SCAN": {"cell_angstrom": [10.5, 10.5, 30.0], "elements": "Si O O O O Si O Si O O O O O O O O Si O O O O Si Si O Si Si Si Si O O O O O O O O O Si O O O Si Si O O O Si O Si Si Si Si O O Si O O O O O O O Si Si O O Si Si O Si O O Hf O O O Hf O O Hf O Hf Hf Hf O O O Hf Hf Hf O O O O O O O O O O O Hf O Hf Hf O O O Hf Hf O Hf O Hf O O O O O Hf Hf O O O O O Hf O O O O Hf Hf O Hf O O O O O O O Hf Hf Pr Pr O Pr O O O Ba O O O Ba O Pr O Pr Pr O O", "tags": "1111100110011010000000000111011101111111110010011001101101101011000000012121111111212112121212121221222211211111112122222122211122122111222212221111111111111111111", "positions_angstrom": [[2.55, 0.108, 11.24], [8.597, 7.478, 13.0], [4.374, 6.383, 16.2], [2.488, 9.631, 12.479], [4.011, 0.211, 10.488], [8.188, 0.898, 7.022], [1.486, 5.811, 5.373], [6.802, 5.631, 11.187], [0.492, 3.932, 16.152], [5.612, 6.841, 7.37], [10.018, 4.666, 8.632], [5.846, 4.438, 11.736], [0.246, 6.173, 12.205], [2.063, 1.444, 7.993], [9.948, 1.653, 12.322], [3.98, 1.221, 6.044], [5.26, 0.381, 6.615], [0.76, 6.857, 7.688], [5.217, 0.581, 8.216], [10.128, 4.132, 6.126], [8.543, 2.496, 7.349], [6.962, 6.324, 8.168], [1.515, 7.2, 6.282], [6.756, 0.891, 6.21], [4.861, 9.972, 9.324], [1.213, 5.2, 11.383], [0.445, 2.196, 11.241], [2.993, 6.898, 15.558], [9.312, 0.175, 6.048], [6.321, 7.04, 11.803], [8.884, 9.214, 10.56], [3.06, 8.322, 14.814], [3.102, 7.544, 6.496], [0.721, 9.508, 14.384], [4.981, 2.153, 12.383], [2.041, 1.676, 11.428], [6.258, 9.443, 9.904], [9.243, 5.985, 12.853], [1.582, 10.137, 10.034], [0.059, 1.719, 9.687], [6.552, 5.548, 9.561], [5.548, 3.468, 13.058], [1.259, 4.335, 6.087], [4.125, 8.691, 8.631], [1.611, 5.775, 9.92], [7.865, 5.227, 7.303], [2.407, 1.551, 6.363], [1.799, 3.345, 13.905], [1.554, 2.858, 15.471], [0.943, 5.465, 8.51], [9.067, 4.085, 7.382], [7.813, 9.174, 9.416], [6.668, 3.31, 14.173], [0.387, 9.993, 7.912], [2.811, 4.569, 13.632], [2.678, 4.898, 12.028], [1.448, 0.438, 5.667], [0.494, 3.793, 11.152], [6.354, 7.588, 14.444], [7.754, 7.709, 8.601], [9.284, 5.173, 14.219], [8.077, 10.421, 8.367], [6.986, 7.95, 13.002], [2.329, 9.671, 14.186], [0.643, 8.482, 5.73], [5.111, 9.277, 6.291], [0.287, 9.986, 6.289], [4.492, 8.036, 7.174], [2.027, 2.975, 5.629], [0.948, 0.635, 8.914], [1.867, 4.512, 7.59], [3.594, 8.047, 18.652], [8.455, 9.642, 22.784], [7.467, 5.901, 16.895], [4.574, 9.635, 24.271], [6.262, 4.39, 18.646], [10.087, 0.834, 20.092], [6.193, 0.921, 18.621], [0.647, 2.53, 20.112], [7.471, 6.076, 18.997], [8.664, 9.638, 20.558], [9.972, 8.029, 20.222], [0.62, 0.881, 23.882], [7.187, 7.764, 16.237], [7.34, 0.893, 22.501], [1.841, 6.803, 16.737], [7.008, 9.52, 12.819], [5.872, 0.888, 23.895], [4.848, 4.342, 20.194], [3.212, 6.126, 22.79], [3.477, 9.578, 20.749], [1.766, 9.628, 24.309], [8.953, 6.148, 20.606], [4.575, 6.13, 24.272], [3.437, 6.165, 20.576], [1.767, 6.126, 24.309], [8.599, 0.569, 14.668], [7.02, 6.142, 24.323], [1.77, 2.627, 24.308], [8.686, 2.606, 20.576], [4.625, 4.386, 22.307], [0.623, 7.879, 23.886], [4.621, 0.883, 22.31], [0.622, 4.379, 23.885], [2.544, 6.239, 18.645], [0.822, 0.332, 18.369], [4.578, 2.638, 24.264], [6.005, 2.65, 20.364], [7.316, 9.729, 18.842], [4.916, 7.88, 20.183], [7.372, 2.803, 16.759], [4.834, 0.929, 20.184], [6.043, 6.132, 20.463], [10.05, 4.221, 20.194], [9.868, 0.893, 22.298], [3.471, 0.642, 18.737], [9.872, 7.887, 22.302], [4.625, 7.878, 22.312], [9.825, 9.642, 24.256], [5.871, 4.388, 23.897], [8.458, 6.142, 22.79], [0.726, 9.7, 20.627], [7.343, 7.89, 22.505], [7.02, 2.64, 24.317], [7.017, 9.64, 24.314], [5.953, 9.62, 20.366], [7.438, 2.586, 18.765], [6.32, 7.805, 18.518], [2.094, 0.878, 22.494], [9.826, 6.136, 24.263], [8.848, 4.413, 18.622], [8.456, 2.643, 22.786], [3.211, 9.629, 22.792], [3.501, 2.688, 20.586], [2.204, 9.546, 19.2], [7.28, 9.662, 16.809], [9.869, 4.39, 22.301], [2.098, 7.877, 22.5], [7.342, 4.395, 22.506], [2.094, 4.378, 22.495], [3.72, 4.544, 18.458], [9.828, 2.638, 24.258], [5.873, 7.886, 23.899], [3.21, 2.63, 22.787], [2.243, 2.581, 18.449], [9.885, 10.143, 16.322], [2.387, 5.866, 14.44], [10.04, 5.921, 16.629], [8.312, 5.296, 11.666], [9.071, 7.894, 15.767], [2.99, 3.002, 16.222], [5.717, 0.439, 14.64], [8.833, 7.83, 18.572], [0.982, 5.018, 19.02], [1.107, 7.693, 19.159], [4.152, 2.992, 10.218], [8.747, 0.837, 18.544], [5.394, 4.305, 16.387], [0.593, 1.573, 15.601], [8.921, 2.807, 14.946], [9.381, 9.921, 12.765], [3.178, 0.397, 14.686], [4.378, 4.275, 13.923]]}, "notes_on_the_results": {"known_limit": "Where our DFT code holds a lanthanide's 4f shell in the core, it uses pslibrary's PAW files with an added f projector. That projector was set by agreement with VASP, so a repeat in VASP isn't wholly independent. "}, "run_times": ["melt and quench of 2 cells with the learned potential PET-MAD, 64 runs (163 atoms): 4,009 to 5,451 s each on 4 vCPUs (AMD EPYC).", "r²SCAN relaxation in our DFT code, 128 runs (163 atoms): 138 to 1,197 s each on 16 vCPUs (AMD EPYC, Intel Xeon).", "HSE06 single point in our DFT code, 4 runs (163 atoms): 580 to 788 s each on 16 vCPUs (AMD EPYC)."]}